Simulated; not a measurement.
{"film": "amorphous In–Ga–Zn oxide (In:Ga:Zn = 4:1:1)", "defect": "none", "method": "Plane-wave PAW DFT in VASP 6.6.1, with the potentials In_d, Ga_d_GW, Zn, O and H, at 450 eV, in a periodic amorphous cell of about 72 metal atoms, made self-consistent at the one k-point (¼, ¼, ¼). Each run begins with a rough one in PBEsol, which in a charged cell gives a BRMIX warning, as it starts from neutral atoms. Every run is a single point at a structure that r²SCAN relaxed in our DFT code, in a cell that a learned potential had quenched. The O K edge is the absorption of X-rays by one O's 1s electron, in the dipole approximation, as the mean of three polarisations. The cell is made self-consistent, without spin, with a whole 1s electron or half of one taken from that O and from the cell, in the meta-GGA r²SCAN or LAK. With that density held, the empty levels are found at four special k-points. A line's energy is its level, plus the cost in total energy of the whole hole in the same functional, plus one constant for each method, which puts crystalline ZnO's highest peak at 537.6 eV, the median of seven published spectra, which span 1.1 eV. Lines are Gaussians, 1 eV wide at half height, and there are no vibrations or excitations of a second electron. Everything is for 528 to 548 eV. The edge is where the cross-section first reaches 0.25 Mb, the mean energy is weighted by it, and a peak is a maximum that stands out by 3% of the highest. An initial-state shift is the depth of r²SCAN's 1s level with no hole, less the mean in the perfect cell. The O were drawn at random. In, Ga and Zn count as bonded to O within 2.65, 2.35 and 2.5 Å, and to H within 2.45, 2.2 and 2.25, and H to O within 1.3.", "film's_making": "The film is modelled by 7 cubic, periodic and stoichiometric cells of 174 atoms, with no surface and no hydrogen of their own. A learned potential cooled each from a melt, at 10 K/ps from 1,900 to 700 K, at no pressure. 1 more of this film's cells was dropped for beginning to crystallise. r²SCAN relaxed the cells to zero pressure, though a cube keeps a shear stress of about 1 GPa, and aged them: it put a vacancy (neutral, and +2) or a proton at each O, or a hydride beside each metal atom, relaxed, undid that and relaxed again, and kept any form that was over 0.04 eV lower with no O–O or metal–metal bond. A wider search can still find lower ones. A sputtered or ALD film isn't made so, and its structure may differ.", "known_errors": "At three sites in r²SCAN with a whole hole, a 3×3×3 mesh in place of the four k-points changed the cross-section by 1% on average, and moved the edge and peaks by at most 0.1 eV, though a faint peak can come or go. No larger cell was tried, and no second code has repeated a spectrum.", "lab_check": "Six measured peaks of crystalline β-Ga₂O₃, In₂O₃ and Mg(OH)₂ were compared with our nearest ones. On the scale that we had fixed beforehand, from the highest peaks of ZnO and MgO, r²SCAN's with a whole hole were 1.0 eV off on average, or 30% of the peaks' spacing, which misses our bar of 15%. That matched different peaks of MgO, so after seeing the spectra we set the scale here on ZnO alone. On it the miss is 0.5 eV (15%) with a whole hole in either functional, which is no fresh test. Half a hole does as well on the oxides, but gives no separate first peak in the hydroxide. The heights weren't checked, and we found no measured spectrum of a film like these or of a defect.", "series": "O K edges: perfect cells of amorphous In–Ga–Zn oxide (In:Ga:Zn = 4:1:1)", "cell": {"name": "cell 6", "atoms": "In48 Ga12 Zn12 O102", "side_Å": 13.17, "film's_density_g/cm³": 6.37}, "atoms": [{"O": "atom 109", "neighbours_(and_how_many_O_each_metal_has)": "In at 2.04 Å (6 O), In at 2.07 Å (5 O), In at 2.18 Å (6 O)", "initial-state_shift_in_r²SCAN_eV": -0.25, "cross-section_in_Mb_at_every_0.5_eV_from_528_eV": {"r²SCAN, whole hole": "0.00 0.00 0.00 0.00 0.02 0.08 0.18 0.33 0.56 0.85 1.12 1.12 0.87 0.59 0.41 0.38 0.48 0.49 0.48 0.58 0.70 0.73 0.73 0.79 0.79 0.68 0.55 0.47 0.38 0.29 0.26 0.27 0.24 0.23 0.23 0.21 0.20 0.21 0.23 0.25 0.28"}, "peaks_in_eV_(and_Mb)": {"r²SCAN, whole hole": "533.2 (1.16), 539.7 (0.81)", "r²SCAN, half a hole": "533.5 (1.30), 539.9 (0.99)", "LAK, whole hole": "533.2 (1.13), 539.7 (0.76)"}, "edge_eV": {"r²SCAN, whole hole": 531.27, "r²SCAN, half a hole": 531.19, "LAK, whole hole": 531.23}, "mean_energy_eV": {"r²SCAN, whole hole": 537.82, "r²SCAN, half a hole": 537.96, "LAK, whole hole": 537.77}}, {"O": "atom 76", "neighbours_(and_how_many_O_each_metal_has)": "Ga at 1.85 Å (4 O), Zn at 1.92 Å (5 O), In at 2.17 Å (6 O)", "initial-state_shift_in_r²SCAN_eV": 0.25, "cross-section_in_Mb_at_every_0.5_eV_from_528_eV": {"r²SCAN, whole hole": "0.00 0.00 0.00 0.00 0.00 0.00 0.02 0.07 0.16 0.32 0.60 0.88 1.07 1.22 1.15 0.86 0.72 0.71 0.73 0.78 0.75 0.71 0.70 0.65 0.53 0.42 0.38 0.40 0.40 0.39 0.35 0.30 0.31 0.36 0.39 0.38 0.37 0.37 0.35 0.33 0.32"}, "peaks_in_eV_(and_Mb)": {"r²SCAN, whole hole": "534.6 (1.23), 537.6 (0.78), 545.0 (0.39)", "r²SCAN, half a hole": "534.8 (1.17), 538.8 (1.00), 544.6 (0.44)", "LAK, whole hole": "534.6 (1.17), 537.7 (0.71), 545.0 (0.38)"}, "edge_eV": {"r²SCAN, whole hole": 532.3, "r²SCAN, half a hole": 532.23, "LAK, whole hole": 532.21}, "mean_energy_eV": {"r²SCAN, whole hole": 538.51, "r²SCAN, half a hole": 538.79, "LAK, whole hole": 538.47}}, {"O": "atom 153", "neighbours_(and_how_many_O_each_metal_has)": "Ga at 1.80 Å (4 O), Ga at 1.91 Å (5 O), In at 2.08 Å (5 O)", "initial-state_shift_in_r²SCAN_eV": 0.11, "cross-section_in_Mb_at_every_0.5_eV_from_528_eV": {"r²SCAN, whole hole": "0.00 0.00 0.00 0.00 0.00 0.01 0.03 0.07 0.16 0.30 0.44 0.63 0.94 1.11 1.00 0.82 0.74 0.68 0.67 0.72 0.70 0.66 0.69 0.74 0.71 0.66 0.61 0.54 0.50 0.44 0.40 0.36 0.32 0.34 0.39 0.38 0.37 0.38 0.39 0.40 0.45"}, "peaks_in_eV_(and_Mb)": {"r²SCAN, whole hole": "534.5 (1.11), 537.6 (0.72), 539.5 (0.74)", "r²SCAN, half a hole": "535.0 (1.12), 537.4 (0.91), 541.0 (0.88)", "LAK, whole hole": "534.6 (1.08), 539.6 (0.68)"}, "edge_eV": {"r²SCAN, whole hole": 532.33, "r²SCAN, half a hole": 532.34, "LAK, whole hole": 532.29}, "mean_energy_eV": {"r²SCAN, whole hole": 538.97, "r²SCAN, half a hole": 539.32, "LAK, whole hole": 538.94}}, {"O": "atom 117", "neighbours_(and_how_many_O_each_metal_has)": "Zn at 1.95 Å (4 O), Zn at 1.99 Å (4 O), In at 2.07 Å (5 O), In at 2.20 Å (6 O)", "initial-state_shift_in_r²SCAN_eV": 0.19, "cross-section_in_Mb_at_every_0.5_eV_from_528_eV": {"r²SCAN, whole hole": "0.00 0.00 0.00 0.00 0.00 0.01 0.03 0.09 0.19 0.34 0.47 0.58 0.71 1.00 1.25 1.23 1.21 1.07 0.75 0.56 0.47 0.47 0.61 0.73 0.69 0.59 0.47 0.40 0.39 0.40 0.40 0.38 0.35 0.32 0.28 0.25 0.26 0.27 0.30 0.35 0.39"}, "peaks_in_eV_(and_Mb)": {"r²SCAN, whole hole": "535.1 (1.26), 539.6 (0.73)", "r²SCAN, half a hole": "536.1 (1.47), 539.8 (0.89)", "LAK, whole hole": "535.1 (1.26), 539.6 (0.68)"}, "edge_eV": {"r²SCAN, whole hole": 532.21, "r²SCAN, half a hole": 532.08, "LAK, whole hole": 532.16}, "mean_energy_eV": {"r²SCAN, whole hole": 538.46, "r²SCAN, half a hole": 538.74, "LAK, whole hole": 538.42}}, {"O": "atom 86", "neighbours_(and_how_many_O_each_metal_has)": "Zn at 2.02 Å (4 O), In at 2.16 Å (5 O), In at 2.16 Å (6 O), In at 2.39 Å (7 O)", "initial-state_shift_in_r²SCAN_eV": -0.11, "cross-section_in_Mb_at_every_0.5_eV_from_528_eV": {"r²SCAN, whole hole": "0.00 0.00 0.00 0.00 0.01 0.05 0.11 0.23 0.38 0.61 0.88 1.00 0.96 0.86 0.74 0.66 0.63 0.71 0.90 0.96 0.80 0.67 0.63 0.63 0.58 0.49 0.42 0.37 0.33 0.30 0.29 0.27 0.26 0.26 0.27 0.29 0.31 0.31 0.30 0.31 0.30"}, "peaks_in_eV_(and_Mb)": {"r²SCAN, whole hole": "533.5 (1.01), 537.3 (0.97)", "r²SCAN, half a hole": "533.7 (0.99), 537.3 (1.15)", "LAK, whole hole": "533.7 (1.01), 537.3 (0.92)"}, "edge_eV": {"r²SCAN, whole hole": 531.59, "r²SCAN, half a hole": 531.43, "LAK, whole hole": 531.56}, "mean_energy_eV": {"r²SCAN, whole hole": 538.02, "r²SCAN, half a hole": 538.2, "LAK, whole hole": 537.99}}, {"O": "atom 132", "neighbours_(and_how_many_O_each_metal_has)": "In at 2.19 Å (6 O), In at 2.20 Å (6 O), In at 2.24 Å (6 O), In at 2.36 Å (6 O), In at 2.46 Å (6 O)", "initial-state_shift_in_r²SCAN_eV": 0.14, "cross-section_in_Mb_at_every_0.5_eV_from_528_eV": {"r²SCAN, whole hole": "0.00 0.00 0.00 0.00 0.00 0.01 0.04 0.10 0.25 0.50 0.80 1.08 1.31 1.19 0.76 0.50 0.50 0.59 0.71 0.94 1.11 1.00 0.80 0.72 0.64 0.50 0.42 0.36 0.29 0.24 0.21 0.19 0.16 0.17 0.21 0.24 0.25 0.25 0.26 0.27 0.28"}, "peaks_in_eV_(and_Mb)": {"r²SCAN, whole hole": "534.1 (1.33), 538.0 (1.12)", "r²SCAN, half a hole": "534.1 (1.37), 537.9 (1.31)", "LAK, whole hole": "534.2 (1.27), 538.0 (1.06)"}, "edge_eV": {"r²SCAN, whole hole": 531.99, "r²SCAN, half a hole": 531.8, "LAK, whole hole": 532.02}, "mean_energy_eV": {"r²SCAN, whole hole": 537.86, "r²SCAN, half a hole": 538.07, "LAK, whole hole": 537.89}}, {"O": "atom 163", "neighbours_(and_how_many_O_each_metal_has)": "Ga at 1.90 Å (5 O), Zn at 2.05 Å (4 O), Zn at 2.06 Å (4 O), In at 2.16 Å (7 O)", "initial-state_shift_in_r²SCAN_eV": -0.08, "cross-section_in_Mb_at_every_0.5_eV_from_528_eV": {"r²SCAN, whole hole": "0.00 0.00 0.00 0.00 0.00 0.01 0.04 0.11 0.23 0.42 0.75 1.04 0.94 0.68 0.65 0.82 0.94 0.86 0.73 0.70 0.67 0.68 0.72 0.73 0.64 0.54 0.54 0.58 0.55 0.46 0.38 0.32 0.35 0.41 0.40 0.36 0.36 0.35 0.33 0.31 0.32"}, "peaks_in_eV_(and_Mb)": {"r²SCAN, whole hole": "533.6 (1.05), 536.0 (0.94), 539.3 (0.74), 541.6 (0.58), 544.7 (0.42)", "r²SCAN, half a hole": "533.7 (1.00), 536.1 (0.95), 539.2 (0.91), 541.4 (0.76), 544.4 (0.51)", "LAK, whole hole": "533.5 (1.03), 536.0 (0.91), 539.3 (0.68), 541.7 (0.55), 544.7 (0.42)"}, "edge_eV": {"r²SCAN, whole hole": 532.06, "r²SCAN, half a hole": 532.06, "LAK, whole hole": 532.01}, "mean_energy_eV": {"r²SCAN, whole hole": 538.67, "r²SCAN, half a hole": 538.94, "LAK, whole hole": 538.63}}, {"O": "atom 110", "neighbours_(and_how_many_O_each_metal_has)": "Zn at 1.99 Å (4 O), In at 2.14 Å (5 O), In at 2.23 Å (6 O), In at 2.34 Å (6 O)", "initial-state_shift_in_r²SCAN_eV": 0.22, "cross-section_in_Mb_at_every_0.5_eV_from_528_eV": {"r²SCAN, whole hole": "0.00 0.00 0.00 0.00 0.01 0.04 0.12 0.26 0.53 0.78 0.89 0.88 0.83 0.76 0.68 0.72 0.78 0.89 0.96 0.80 0.61 0.61 0.65 0.58 0.46 0.36 0.33 0.34 0.33 0.33 0.33 0.31 0.32 0.34 0.33 0.33 0.34 0.34 0.33 0.32 0.32"}, "peaks_in_eV_(and_Mb)": {"r²SCAN, whole hole": "533.2 (0.89), 536.9 (0.96), 538.9 (0.65)", "r²SCAN, half a hole": "533.3 (0.93), 536.8 (1.20), 538.8 (0.90), 544.1 (0.40)", "LAK, whole hole": "533.2 (0.89), 536.8 (0.89), 539.0 (0.60), 544.5 (0.34)"}, "edge_eV": {"r²SCAN, whole hole": 531.47, "r²SCAN, half a hole": 531.27, "LAK, whole hole": 531.42}, "mean_energy_eV": {"r²SCAN, whole hole": 538.07, "r²SCAN, half a hole": 538.19, "LAK, whole hole": 538.02}}], "mean_spectrum_of_those_atoms": {"cross-section_in_Mb_at_every_0.5_eV_from_528_eV": {"r²SCAN, whole hole": "0.00 0.00 0.00 0.00 0.01 0.03 0.07 0.16 0.31 0.52 0.74 0.90 0.95 0.93 0.83 0.75 0.75 0.75 0.74 0.75 0.73 0.69 0.69 0.70 0.63 0.53 0.47 0.43 0.39 0.36 0.33 0.30 0.29 0.30 0.31 0.31 0.31 0.31 0.31 0.32 0.33", "r²SCAN, half a hole": "0.00 0.00 0.00 0.01 0.02 0.05 0.11 0.20 0.33 0.50 0.70 0.87 0.93 0.91 0.89 0.86 0.86 0.87 0.92 0.92 0.89 0.87 0.90 0.88 0.79 0.70 0.65 0.59 0.51 0.45 0.40 0.36 0.36 0.37 0.36 0.35 0.35 0.35 0.35 0.36 0.37", "LAK, whole hole": "0.00 0.00 0.00 0.00 0.01 0.03 0.08 0.17 0.32 0.52 0.75 0.89 0.94 0.92 0.83 0.75 0.74 0.71 0.70 0.71 0.69 0.66 0.66 0.66 0.60 0.51 0.45 0.42 0.39 0.35 0.32 0.30 0.29 0.30 0.31 0.30 0.30 0.30 0.30 0.31 0.33"}, "peaks_in_eV_(and_Mb)": {"r²SCAN, whole hole": "534.1 (0.95)", "r²SCAN, half a hole": "534.0 (0.93), 537.3 (0.93), 539.1 (0.90)", "LAK, whole hole": "534.1 (0.94)"}, "edge_eV": {"r²SCAN, whole hole": 531.83, "r²SCAN, half a hole": 531.7, "LAK, whole hole": 531.8}, "mean_energy_eV": {"r²SCAN, whole hole": 538.31, "r²SCAN, half a hole": 538.53, "LAK, whole hole": 538.27}}, "run_times": ["r²SCAN ground state, with core levels and field gradients, in VASP (174 atoms): 996 s on 16 vCPUs (AMD EPYC).", "r²SCAN single point with a core hole, and its absorption at that density, in VASP, 8 runs (174 atoms): 1,575 to 3,525 s each on 16 vCPUs (AMD EPYC).", "r²SCAN single point with half a core hole, and its absorption at that density, in VASP, 8 runs (174 atoms): 1,746 to 4,284 s each on 16 vCPUs (AMD EPYC, Intel Xeon).", "LAK single point with a core hole, and its absorption at that density, in VASP, 8 runs (174 atoms): 1,741 to 3,753 s each on 16 vCPUs (AMD EPYC, Intel Xeon).", "LAK ground state, with core levels and field gradients, in VASP (174 atoms): 721 s on 16 vCPUs (Intel Xeon)."]}